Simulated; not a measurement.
{"formula": "CaIn2Ga", "space_group": "P4/mmm", "property": "relaxed structure and formation energy", "method": {"name": "r²SCAN", "program": "dft", "known_error": "On alloys and other crystals with few anions or none in our tests, it missed measured formation enthalpies by 0.05 eV per atom and volumes by 1.5% on average. Its competing phases and elements may have used any of our builds. Put on one zero, their energies agreed within 0.13 meV per atom in nine of ten, but about one magnetic run in fifty ended in another state."}, "notes": ["A learned potential took the relaxation's first steps, and DFT finished it. No distortion of lower symmetry was looked for, except any that an order of spins or orbitals brings, so the crystal may be unstable against one.", "The hull is built from a list of measured and predicted phases of these elements, in the same method. Most of those were relaxed by a learned potential and then loosely by DFT, which in a few left the potential's cell as it was.", "The states at the Fermi level are averaged over about 0.1 eV.", "The formation energy is relative to fcc Ca, tetragonal In and α-Ga.", "Our list of phases has no other structure of this formula, so none was compared."], "structure": {"cell": {"a": 4.523, "c": 4.648}, "sites": [["Ca", "1a", 0, 0, 0], ["In", "2e", 0, 0.5, 0.5], ["Ga", "1c", 0.5, 0.5, 0]], "relaxed_in": "r²SCAN", "before_relaxation": {"source": "a calculated one from the Alexandria database", "space_group": "P4/mmm", "cell": {"a": 4.583, "c": 4.68}, "sites": [["Ca", "1a", 0, 0, 0], ["In", "2e", 0, 0.5, 0.5], ["Ga", "1c", 0.5, 0.5, 0]]}}, "values": {"formation_energy_eV_per_atom": -0.355, "energy_above_hull_meV_per_atom": 111, "cohesive_energy_eV_per_atom": 2.79, "band_gap_eV": 0.0, "states_at_fermi_level_per_eV_per_atom": 0.39, "unenhanced_sommerfeld_coefficient_mJ_per_K2_per_mol_of_atoms": 0.93, "density_g_per_cm3": 5.93, "volume_Å3_per_atom": 23.77, "magnetic_order": "none", "dimensions_of_bonding": 3, "is_polar": false, "nearest_neighbours_Å": {"Ca–Ga": 3.2, "In–In": 3.2}, "neighbours": {"Ca": "4 Ga at 3.20 Å and 8 In at 3.24 Å [cuboctahedron]", "In": "4 In at 3.20 Å, 4 Ca at 3.24 Å and 4 Ga at 3.24 Å [cuboctahedron]", "Ga": "4 Ca at 3.20 Å and 8 In at 3.24 Å [cuboctahedron]"}, "lowest_mixture_of_other_formulas": [{"formula": "CaIn2", "space_group": "P6_3/mmc", "share_of_atoms": 0.562, "formation_energy_eV_per_atom": -0.594, "structure_is_from": "the Materials Project"}, {"formula": "CaGa4", "space_group": "I4/mmm", "share_of_atoms": 0.312, "formation_energy_eV_per_atom": -0.422, "structure_is_from": "the Materials Project"}, {"formula": "In", "share_of_atoms": 0.125}], "energy_above_that_mixture_meV_per_atom": 111}, "notes_on_the_results": {"notes": ["No lower state came from starting with parallel or opposed spins."]}, "run_times": {"relaxation_and_ground_state": ["The learned potential PET-MAD, first guess at the structure, which DFT may not use (4 atoms): 11 s on 4 vCPUs (AMD EPYC).", "r²SCAN single point, 12 runs: from 5 s (4 atoms, 320 k-points, light settings) to 16 s (8 atoms, 160 k-points, spin-polarised, light settings) on 4 vCPUs (AMD EPYC), summing to 1.8 min.", "r²SCAN relaxation (4 atoms, 392 k-points, 3 steps): 9 s on 4 vCPUs (AMD EPYC).", "r²SCAN relaxation (4 atoms, 2,178 k-points, 4 steps): 7 s on 16 vCPUs (AMD EPYC).", "r²SCAN single point with band energies (4 atoms, 432 k-points, bands at 228 k-points): 13 s on 4 vCPUs (AMD EPYC).", "Together these used 11 vCPU-minutes."]}}